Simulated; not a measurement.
{"material": "amorphous Y₂O₃", "defect": "Cr in place of Y", "method": "These results are calculated by density functional theory, in the hybrid HSE06 unless a key names another functional. The film is modelled by 6 periodic cells, with no surface, which were chosen from 12 for a low energy and a wide gap. First the learned potential PET-MAD-S 1.6 quenched them from the melt at about 600 K/ps, with springs to keep hot anions from pairing. r²SCAN then aged each by keeping whichever of over 100 local disturbances lowered it, and r²SCAN+rVV10 relaxed it to zero stress. Plain r²SCAN then relaxed its atoms once more. Each site is a random Y atom of a cell. The film only relaxes about the defect, and isn't melted or annealed with it, so an impurity that was there during growth may be bonded otherwise. Our plane-wave PAW DFT code relaxed each charge at fixed volume and spin, first in r²SCAN (500 eV) from distorted starts and from the neighbouring charges' structures, and then in HSE06 (450 eV) from the best of those, and at some sites also from the bond that two holes make in the cell with nothing added, at the k-point (¼, ¼, ¼), with Γ too for the band edges. Spin–orbit coupling and zero-point motion are left out. Charged cells have Kumagai and Oba's correction, and vertical levels that of Gake et al., both in our own code, with the film's dielectric constants from perturbation theory in r²SCAN, at Γ in one to three of its cells. A carrier that is trapped away from the defect gets a point charge of its own, even in a neutral cell. Where such a neutral has one pair and no spin, the defect's point charge is shifted by the dipole of the ions' moves. With a distant carrier the correction is rough, and can be off by more than the error stated below.", "known_error": "In our tests, mostly on vacancies, H and main-group guests in oxides and nitrides, a site's thermodynamic level in HSE06 moved by 0.05 eV in VASP at the same structures (root mean square), by 0.2 in a cell four times as large, and by 0.2 with 60% more starts, which moved a mean of six sites by 0.1. Most hardly moved, and a few by 1 eV or more. Those starts moved HSE06's vertical levels by 0.4 eV, and formation energies in both HSE06 and r²SCAN by 0.2, apart from two sites in Si₃N₄. Where we compared them, HSE06's gaps of such cells lay from about 1.5 eV under measured ones (SiO₂ and AlN) to about 1 over (Nb₂O₅), so whether a level near an edge is in a real film's gap isn't settled.", "check_against_measurements": "In HSE06, eleven vertical levels in amorphous oxides were 0.9 eV from measured absorption, photoemission and detrapping energies (root mean square), which misses our bar of 0.6, though an absorption also has the attraction that these leave out. The error in a change was 1.2 eV, against 2.1 for predicting none. HSE06's thermodynamic levels in two silicate glasses failed against redox potentials in melts: under 80% of pairs were in order, and changes were worse than predicting none. A melt compensates each charge and these cells don't, and the errors follow the defect's charge, by about 1 eV for each unit.", "definitions": "A level is the Fermi level at which two relaxed charges are equal in energy, whatever barrier lies between them. A vertical level keeps the atoms of its first charge, and has no attraction between electron and hole. Each method's edges are its own highest filled and lowest empty levels of the same cell with nothing added. They can be tail states, and they and the film's own traps can lie on the miscoordinated atoms that a fast quench leaves. U is the level at which a charge gains an electron less that at which it loses one. It is given only at sites where every carrier is on or beside the defect, and the spin on the Cr changes in both steps with no bond between anions made or broken, so its mean needn't be the difference of the mean levels. A carrier counts as spread if under about half of it lies in a sphere of 15 atoms' volume. So small a cell can't hold a shallow, hydrogen-like state. A state with no unpaired electron is spin-restricted. Each method has its own state of each charge, which is the lowest that it found before any correction, except that one with a spread carrier has to be 0.7 eV lower to count, and one with a carrier trapped elsewhere 0.5 eV. Charges that weren't tried can be lower, as the film itself can trap further carriers. A bond is any contact within 0.45 Å of the covalent radii's sum that no third atom bridges at over 80°. But two cations, or two anions, that have two N or O neighbours in common count as bonded only if they share a filled orbital near the gap. Formation energies have the Fermi level at the method's own valence edge, and exchange atoms with bcc Cr and hcp Y. They leave out what the glass itself gained, where undoing the defect shows a gain. If the Cr held all the change, its formal valence would be the charge plus 3. An atom's spin or share is that in its Voronoi cell. Where a state lists contacts between the film's cations, two that have an N or O neighbour in common appear only if they share a filled orbital near the gap. A real bond can be missing from that list.", "charges_tried": ["+3", "+2", "+1", "0", "−1"], "site": "2 of 6", "place_angstrom": [5.47, 3.79, 1.54], "bonds_of_the_Y_that_was_there_in_r2scan": "O at 2.22, O at 2.23, O at 2.24, O at 2.25, O at 2.39, O at 2.44, O at 2.93 Å", "the_host_cells_atoms_by_number_of_bonds_in_r2scan": {"O": {"3": 4, "4": 47, "5": 11, "6": 1}, "Y": {"5": 3, "6": 27, "7": 12}}, "structure_before_relaxing_made_from_the_r2scan_host": {"lattice_angstrom": [[11.455, 0.092, 0.089], [0.092, 11.572, -0.126], [0.09, -0.124, 11.455]], "positions_angstrom": {"O1": [4.15, 7.59, 1.45], "O2": [3.32, 0.15, 6.39], "O3": [8.5, 4.75, 6.51], "O4": [3.83, 10.41, 1.2], "O5": [8.92, -0.12, 9.25], "O6": [6.04, 8.79, 7.03], "O7": [9.26, 0.54, 0.74], "O8": [3.21, 8.21, 4.24], "O9": [7.37, 13.41, 3.68], "O10": [1.26, 9.61, 11.35], "O11": [6.5, 11.57, 6.21], "O12": [5.16, 11.05, 3.72], "O13": [8.3, 5.73, 9.24], "O14": [3.01, 2.7, 5.67], "O15": [9.29, 10.28, 6.3], "O16": [1.17, 6.9, 1.52], "O17": [6.45, 7.54, 3.89], "O18": [9.6, 9.3, 11.13], "O19": [0.4, 8.62, 5.49], "O20": [8.01, 2.88, 9.54], "O21": [9.29, 7.41, 6.0], "O22": [3.98, 9.68, 9.86], "O23": [5.86, 2.96, 6.08], "O24": [5.26, 3.22, 8.71], "O25": [3.63, 4.9, 2.21], "O26": [6.92, 2.19, 1.05], "O27": [11.32, 3.53, 6.54], "O28": [2.97, 9.13, 7.36], "O29": [8.6, 8.38, 8.49], "O30": [8.04, 9.95, 3.77], "O31": [5.69, 5.8, 7.68], "O32": [11.65, 6.33, 7.05], "O33": [6.07, 7.44, 9.97], "O34": [3.59, 5.32, 4.93], "O35": [9.76, 6.69, 3.42], "O36": [2.46, 3.6, 8.33], "O37": [0.7, 0.8, 0.2], "O38": [7.3, 8.3, 1.05], "O39": [4.67, 4.47, 11.12], "O40": [4.44, 2.32, 3.11], "O41": [-0.59, 4.27, 9.55], "O42": [10.25, 3.59, 0.99], "O43": [6.17, 0.18, 9.04], "O44": [7.22, 5.12, 11.94], "O45": [0.8, 5.19, 4.1], "O46": [1.7, 10.59, 3.31], "O47": [2.89, 6.92, 9.91], "O48": [2.9, 0.8, 9.14], "O49": [0.15, 7.43, 9.55], "O50": [6.61, 10.89, 0.46], "O51": [6.46, 4.93, 3.2], "O52": [9.55, 3.8, 3.85], "O53": [9.9, 0.8, 3.59], "O54": [0.5, 0.48, 5.97], "O55": [8.9, 1.73, 6.65], "O56": [0.16, 10.06, 8.44], "O57": [1.88, 4.11, 11.0], "O58": [9.65, 6.49, 0.62], "O59": [10.59, 9.57, 2.28], "O60": [4.03, 1.57, 0.29], "O61": [0.95, 2.18, 3.07], "O62": [2.92, 6.2, 7.37], "O63": [-0.2, 1.56, 8.88], "Y64": [9.75, 3.48, 7.99], "Y65": [6.03, 9.42, 4.78], "Y66": [4.6, 6.49, 3.45], "Y67": [7.4, 3.78, 4.8], "Y68": [0.33, 2.67, 10.79], "Y69": [7.76, 6.56, 2.3], "Y70": [6.23, 4.97, 9.73], "Y71": [1.9, -1.37, 5.56], "Y72": [1.86, 8.81, 9.34], "Y73": [1.27, 5.49, 8.82], "Y74": [7.63, 10.21, 7.83], "Y75": [5.14, 0.53, 1.92], "Y76": [10.67, 8.26, 7.6], "Y77": [8.28, 7.58, 10.51], "Y78": [7.5, 0.82, 10.76], "Y79": [4.35, 10.89, 8.0], "Y80": [6.79, 1.95, 7.79], "Y81": [10.51, 11.75, 7.42], "Y82": [4.1, 4.32, 6.89], "Y83": [-0.35, 5.28, 2.22], "Y84": [9.95, 8.81, 4.38], "Y85": [8.99, 4.65, -0.48], "Y86": [1.83, 1.78, 7.3], "Y87": [1.93, 6.74, 5.53], "Y88": [11.24, 8.05, 11.92], "Y89": [11.06, 2.31, 4.8], "Y90": [4.47, 7.55, 8.27], "Y91": [2.95, 5.94, 0.39], "Y92": [11.67, 0.2, 2.39], "Y93": [2.51, 8.91, 2.22], "Y94": [10.78, 11.05, 10.46], "Y95": [3.64, 2.83, 10.08], "Y96": [8.29, 11.86, 4.87], "Y97": [7.64, 6.74, 7.28], "Y98": [2.63, 3.6, 3.69], "Y99": [5.28, 8.99, 0.15], "Y100": [8.83, 2.24, 2.2], "Y101": [10.34, 5.51, 5.44], "Y102": [4.73, 1.3, 5.06], "Y103": [2.81, -0.21, 11.18], "Y104": [8.48, 10.14, 1.53], "Cr105": [5.47, 3.79, 1.54]}}, "gap_in_hse06_ev": 5.22, "gap_in_r2scan_ev": 4.22, "levels": [{"charges": "+3/+2", "above_valence_edge_in_hse06_ev": 0.88, "below_conduction_edge_in_hse06_ev": 4.35, "above_valence_edge_in_r2scan_ev": -0.41, "notes_on_hse06": ["Here a carrier lies mainly on the film's atoms beyond the defect's first neighbours at charge +3, in a trap that the film has anyway or that the defect made."]}, {"charges": "+2/+1", "above_valence_edge_in_hse06_ev": 1.11, "below_conduction_edge_in_hse06_ev": 4.11, "above_valence_edge_in_r2scan_ev": 0.68}, {"charges": "+1/0", "above_valence_edge_in_hse06_ev": 1.63, "below_conduction_edge_in_hse06_ev": 3.59, "above_valence_edge_in_r2scan_ev": 1.25}, {"charges": "0/−1", "above_valence_edge_in_hse06_ev": 3.27, "below_conduction_edge_in_hse06_ev": 1.95, "above_valence_edge_in_r2scan_ev": 2.94}], "vertical_levels": [{"from_charge": "+2", "to_charge": "+1", "above_valence_edge_in_hse06_ev": 2.39, "below_conduction_edge_in_hse06_ev": 2.84}, {"from_charge": "+1", "to_charge": "0", "above_valence_edge_in_hse06_ev": 3.2, "below_conduction_edge_in_hse06_ev": 2.02}, {"from_charge": "0", "to_charge": "+1", "above_valence_edge_in_hse06_ev": 0.21, "below_conduction_edge_in_hse06_ev": 5.01}, {"from_charge": "0", "to_charge": "−1", "above_valence_edge_in_hse06_ev": 5.09, "below_conduction_edge_in_hse06_ev": 0.13}, {"from_charge": "−1", "to_charge": "0", "above_valence_edge_in_hse06_ev": 1.61, "below_conduction_edge_in_hse06_ev": 3.62}], "u_by_charge_in_hse06_ev": {"+1": 0.52, "0": 1.64}, "states_in_hse06": [{"charge": "+3", "unpaired_electrons": 2, "carriers": "some trapped elsewhere in the film", "lowest_of_the_charges_tried_at_fermi_levels": "below 0.88 eV", "formation_energy_in_r2scan_ev": 3.2, "correction_included_in_hse06_ev": 0.61, "bonds_of_the_added_Cr": "O at 1.79, O at 1.83, O at 1.83, O at 2.00, O at 2.05 Å", "new_bonds_between_anions": ["O47–O62 at 1.44 Å"], "atoms_with_most_spin": [{"atom": "Cr105", "spin": 1.97}], "trapped_pairs": [{"what": "two holes, in a new bond", "mainly_on": [{"atom": "O47", "from_the_added_atom_angstrom": 4.5, "bonds": "O at 1.45, Y at 2.31, Y at 2.35 Å"}, {"atom": "O62", "from_the_added_atom_angstrom": 5.9, "bonds": "O at 1.45, Y at 2.27, Y at 2.33, Y at 2.41 Å"}]}], "other_minima": [{"uncorrected_energy_over_this_in_hse06_ev": 0.49, "unpaired_electrons": 2}, {"uncorrected_energy_over_this_in_hse06_ev": 1.09, "unpaired_electrons": 0, "carriers": "on or beside the defect"}], "unpaired_electrons_tried_in_either_method": [0, 2], "starts": {"HSE06": 3, "r²SCAN": 14}, "largest_force_ev_per_angstrom": 0.043, "relaxed_positions_of_atoms_that_moved_over_0.15_angstrom": {"O4": [3.81, 10.34, 1.03], "O6": [5.89, 9.19, 6.95], "O8": [3.22, 8.28, 4.08], "O10": [1.33, 9.43, 11.24], "O11": [6.49, 11.82, 6.27], "O13": [8.14, 5.64, 9.22], "O14": [3.17, 2.74, 5.66], "O19": [0.34, 8.72, 5.38], "O20": [8.18, 2.72, 9.56], "O22": [3.89, 9.61, 9.55], "O23": [5.91, 3.11, 6.1], "O24": [5.34, 3.4, 8.82], "O25": [3.68, 4.8, 2.4], "O26": [6.7, 2.43, 1.13], "O28": [2.75, 8.61, 7.04], "O31": [5.65, 5.99, 7.61], "O32": [11.86, 6.4, 7.05], "O33": [6.17, 7.74, 9.88], "O34": [3.53, 5.56, 5.22], "O39": [4.84, 4.12, 11.63], "O40": [4.54, 2.48, 2.92], "O44": [7.23, 5.59, 11.71], "O47": [3.78, 6.15, 9.94], "O48": [2.99, 0.89, 9.04], "O49": [0.24, 7.26, 9.6], "O51": [6.35, 4.74, 2.89], "O55": [9.05, 1.67, 6.63], "O60": [3.8, 1.42, 0.22], "O62": [2.94, 6.57, 8.85], "Y64": [9.81, 3.31, 8.0], "Y70": [5.97, 5.29, 9.92], "Y71": [1.9, -1.28, 5.41], "Y72": [1.82, 8.68, 9.16], "Y73": [1.02, 5.26, 8.82], "Y75": [5.02, 0.53, 1.77], "Y79": [4.53, 11.08, 7.92], "Y82": [4.25, 4.32, 6.94], "Y83": [-0.5, 5.23, 2.2], "Y85": [8.83, 4.57, -0.5], "Y87": [1.94, 7.07, 5.53], "Y90": [4.7, 7.84, 8.17], "Y91": [2.92, 5.71, 0.6], "Y93": [2.48, 8.91, 2.06], "Y97": [7.76, 6.53, 7.31], "Y98": [2.47, 3.71, 3.87], "Y102": [4.88, 1.35, 5.02], "Y103": [2.71, -0.32, 11.01], "Cr105": [5.3, 3.68, 1.83]}}, {"charge": "+2", "unpaired_electrons": 1, "carriers": "on or beside the defect", "lowest_of_the_charges_tried_at_fermi_levels": "above 0.88 eV and below 1.11 eV", "formation_energy_in_r2scan_ev": 2.8, "correction_included_in_hse06_ev": 0.24, "bonds_of_the_added_Cr": "O at 1.62, O at 1.80, O at 1.84, O at 1.87, O at 1.89 Å", "atoms_with_most_spin": [{"atom": "Cr105", "spin": 1.09}, {"atom": "O26", "spin": -0.11, "from_the_added_atom_angstrom": 1.6, "bonds": "Cr at 1.62, Y at 2.76, Y at 2.80, Y at 2.86 Å"}], "other_minima": [{"uncorrected_energy_over_this_in_hse06_ev": 0.53, "unpaired_electrons": 3, "carriers": "some trapped elsewhere in the film"}, {"uncorrected_energy_over_this_in_hse06_ev": 1.86, "unpaired_electrons": 1, "carriers": "some trapped elsewhere in the film"}], "unpaired_electrons_tried_in_either_method": [1, 3], "starts": {"HSE06": 4, "r²SCAN": 16}, "largest_force_ev_per_angstrom": 0.017, "relaxed_positions_of_atoms_that_moved_over_0.15_angstrom": {"O7": [9.03, 0.7, 0.69], "O9": [7.48, 13.45, 3.54], "O17": [6.52, 7.41, 3.97], "O25": [4.2, 4.71, 2.04], "O26": [6.4, 2.76, 1.11], "O39": [4.89, 4.42, 11.18], "O40": [4.23, 2.06, 3.29], "O50": [6.54, 11.05, 0.51], "O51": [6.56, 4.88, 2.89], "O57": [2.0, 4.01, 11.14], "O60": [3.91, 1.43, 0.26], "Y69": [7.85, 6.7, 2.3], "Y70": [6.33, 4.84, 9.57], "Y75": [4.93, 0.54, 1.98], "Y85": [9.1, 4.78, -0.53], "Y98": [2.75, 3.49, 3.66], "Y100": [8.98, 2.31, 2.25], "Y102": [4.65, 1.18, 5.16], "Cr105": [5.81, 4.26, 1.27]}}, {"charge": "+1", "unpaired_electrons": 2, "carriers": "on or beside the defect", "lowest_of_the_charges_tried_at_fermi_levels": "above 1.11 eV and below 1.63 eV", "formation_energy_in_r2scan_ev": 3.48, "correction_included_in_hse06_ev": 0.04, "bonds_of_the_added_Cr": "O at 1.82, O at 1.83, O at 1.85, O at 1.98, O at 2.01 Å", "atoms_with_most_spin": [{"atom": "Cr105", "spin": 1.98}], "unpaired_electrons_tried_in_either_method": [0, 2], "starts": {"HSE06": 2, "r²SCAN": 11}, "largest_force_ev_per_angstrom": 0.027, "relaxed_positions_of_atoms_that_moved_over_0.15_angstrom": {"O7": [9.1, 0.59, 0.73], "O17": [6.45, 7.38, 3.93], "O26": [6.68, 2.39, 1.12], "O39": [4.91, 4.16, 11.52], "O40": [4.54, 2.5, 2.93], "O44": [7.39, 5.52, 11.7], "O51": [6.34, 4.73, 2.83], "O60": [3.86, 1.45, 0.29], "Y70": [6.22, 5.06, 9.85], "Cr105": [5.28, 3.69, 1.76]}}, {"charge": "0", "unpaired_electrons": 3, "carriers": "on or beside the defect", "lowest_of_the_charges_tried_at_fermi_levels": "above 1.63 eV and below 3.27 eV", "formation_energy_in_r2scan_ev": 4.73, "bonds_of_the_added_Cr": "O at 1.98, O at 2.03, O at 2.04, O at 2.06, O at 2.06, O at 2.49 Å", "atoms_with_most_spin": [{"atom": "Cr105", "spin": 2.86}], "unpaired_electrons_tried_in_either_method": [1, 3], "starts": {"HSE06": 1, "r²SCAN": 16}, "largest_force_ev_per_angstrom": 0.048, "relaxed_positions_of_atoms_that_moved_over_0.15_angstrom": {"O2": [3.25, 0.24, 6.51], "O6": [6.17, 8.61, 6.82], "O7": [9.11, 0.6, 0.68], "O8": [3.46, 8.15, 4.24], "O13": [8.4, 5.73, 9.09], "O17": [6.5, 7.27, 3.87], "O22": [3.85, 9.87, 10.0], "O25": [3.6, 4.69, 2.14], "O26": [6.69, 2.34, 1.04], "O31": [5.73, 5.76, 7.87], "O33": [6.18, 8.1, 9.78], "O37": [0.58, 0.84, 0.31], "O39": [4.88, 4.36, 11.28], "O44": [7.45, 5.6, 11.57], "O47": [3.04, 6.96, 9.9], "O48": [2.78, 0.92, 9.31], "O51": [6.34, 4.72, 2.78], "O58": [9.85, 6.52, 0.69], "O60": [3.92, 1.7, 0.48], "O61": [0.92, 2.08, 3.24], "Y65": [5.94, 9.19, 4.67], "Y66": [4.65, 6.29, 3.32], "Y67": [7.3, 3.78, 4.64], "Y70": [6.43, 4.69, 9.74], "Y71": [1.84, -1.29, 5.68], "Y79": [4.24, 11.05, 8.19], "Y85": [9.21, 4.85, -0.55], "Y89": [10.88, 2.25, 4.83], "Y93": [2.63, 8.88, 2.33], "Y103": [2.72, -0.13, 11.35], "Cr105": [5.13, 3.55, 1.63]}}, {"charge": "−1", "unpaired_electrons": 4, "carriers": "on or beside the defect", "lowest_of_the_charges_tried_at_fermi_levels": "above 3.27 eV", "formation_energy_in_r2scan_ev": 7.67, "correction_included_in_hse06_ev": 0.15, "bonds_of_the_added_Cr": "O at 1.99, O at 2.02, O at 2.08, O at 2.09 Å", "atoms_with_most_spin": [{"atom": "Cr105", "spin": 3.69}], "unpaired_electrons_tried_in_either_method": [0, 2, 4], "starts": {"HSE06": 3, "r²SCAN": 14}, "largest_force_ev_per_angstrom": 0.022, "relaxed_positions_of_atoms_that_moved_over_0.15_angstrom": {"O6": [6.13, 8.68, 6.97], "O9": [7.43, 13.37, 3.48], "O20": [7.93, 2.91, 9.29], "O22": [3.87, 9.75, 9.95], "O24": [5.21, 3.07, 8.63], "O25": [3.8, 4.83, 2.14], "O26": [7.59, 2.87, 0.58], "O33": [6.09, 7.83, 9.9], "O39": [4.77, 4.53, 11.01], "O40": [4.23, 2.1, 3.29], "O42": [10.41, 3.66, 1.02], "O44": [7.24, 5.53, 11.73], "O50": [6.61, 11.13, 0.59], "O51": [6.57, 4.97, 3.03], "Y67": [7.36, 3.74, 4.65], "Y70": [6.36, 4.71, 9.57], "Y75": [4.98, 0.56, 2.02], "Y79": [4.29, 10.94, 8.15], "Y100": [8.96, 2.3, 2.15], "Y102": [4.63, 1.21, 5.17], "Cr105": [5.67, 4.56, 1.27]}}]}